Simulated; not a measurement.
{"formula": "K2UO2F4", "space_group": "C2/m", "property": "refractive index and optical absorption", "method": {"name": "r²SCAN with spin–orbit coupling, by independent particles, with the shift that would give HSE06's gap without the coupling, and without excitons, local fields or phonons", "program": "our DFT code", "known_error": "In our tests it missed 15 measured gaps of compounds of Tl, Pb or Bi by 0.4 eV on average, mostly too low, and eight refractive indices were 4% too high."}, "notes": ["Each transition is smeared by 0.1 eV, which limits how well an onset is placed.", "The onsets share the error of HSE06's gap.", "The remaining notes are on the crystal's structure and ground state.", "Where empty 5f levels set the gap, that in r²SCAN can be far narrower than a hybrid functional's, and we haven't tested it against measurement.", "With spin–orbit coupling a gap in r²SCAN is usually too narrow, so it needn't be nearer the real one than the gap without."], "caution": "Some of these results are doubtful; see the notes after them.", "structure": {"cell": {"a": 10.394, "b": 6.313, "c": 4.538, "beta": 92.82}, "sites": [["K", "4i", 0.3392, 0, 0.6831], ["U", "2a", 0, 0, 0], ["O", "4i", 0.1258, 0, 0.2905], ["F", "8j", 0.1032, 0.2649, 0.8006]], "relaxed_in": "r²SCAN", "starting_structure": "a calculated one from the Alexandria database"}, "values": {"refractive_index_at_long_wavelengths": 1.57, "electronic_permittivity": 2.48, "refractive_index_at_589_nm": 1.59, "refractive_index_at_589_nm_by_polarisation": {"at 43° from c": 1.52, "along b": 1.55, "at 46° from a": 1.69}, "birefringence_at_long_wavelengths": 0.17, "birefringence_at_589_nm": 0.176, "abbe_number": 60, "onset_of_direct_absorption_at_1_per_μm_eV": 5.88, "onset_above_band_gap_eV": 1.1, "onset_of_direct_absorption_at_10_per_μm_eV": 6.41, "direct_absorption_at_589_nm_per_μm": 0, "efficiency_of_an_ideal_solar_cell_0.5_μm_thick_by_direct_absorption_percent": 0.0}, "ground_state": {"method": "r²SCAN", "program": "our DFT code", "energy_above_hull_meV_per_atom": 28, "magnetic_order": "none"}, "repeats": [{"of": "an absorption spectrum with spin–orbit coupling", "report": ["Optical spectrum by independent particles, in VASP with r²SCAN and spin–orbit coupling, on the structure that r²SCAN relaxed in our DFT code, without excitons, local fields or phonons. It takes from our DFT code what the highest bands add to ε₁. Our own scripts give it the same shift.", "At our DFT code's k-points, r²SCAN's band gap with the coupling is 2.61 eV and its least direct gap 2.63 eV, against 2.66 and 2.69 eV in our DFT code.", "It gives: band gap, 4.72 eV; excess of the least direct gap over the band gap, 0.02 eV; refractive index at 589 nm, 1.59; birefringence at 589 nm, 0.176; electronic permittivity by independent particles, 2.50; Abbe number, 58.8; long-wave birefringence by independent particles, 0.171.", "Above the gap VASP's k-mesh is too coarse for these to count: photon energy at which absorption reaches 1 per μm, 4.75 eV; height of the onset of absorption above the band gap, 0.03 eV; absorption coefficient at 589 nm, 0.00 per μm; limiting solar efficiency of a film 500 nm thick, 0.0%.", "The gap in HSE06, which sets the shift, wasn't repeated, and nor was the spectrum above the gap, for which VASP's k-mesh is too coarse."]}], "notes_on_the_results": {"notes": ["Every transition is moved up by 2.12 eV, which without the coupling would make the least direct gap 5.08 eV, as in HSE06. The coupling narrows r²SCAN's least direct gap by 0.28 eV, to 2.69 eV, which the shift makes 4.80 eV. It narrows r²SCAN's band gap by 0.30 eV, and the same change turns the 5.08 eV in HSE06 into 4.78 eV.", "Direct absorption that is under 1 per μm, but can still matter in a thick piece, begins at the least direct gap of 4.80 eV.", "Some polarisation reaches 1 per μm at 4.80 eV, but from 4.91 to 5.65 eV none does, and only at 5.89 eV do they all. The first polarisation lies at 7° from c and the last along b, 90° apart. In between, the strongest absorption falls back to 0.00 per μm, at 5.40 eV.", "Up to 12 eV, the mean ε₂, smoothed by 0.1 eV, has 5 peaks, of which the lowest in energy and the most prominent are 0.54 at 6.5 eV, 0.96 at 7.1 eV, 2.8 at 8.7 eV and 4.8 at 11.9 eV.", "Without the coupling, by the same functional and shift, absorption would reach 1 per μm at 5.97 eV, which is 0.89 eV above its band gap of 5.08 eV; the index at 589 nm would be 1.59; the Abbe number would be 59.7; a film's efficiency would be 0.0%.", "With an empty 5f shell, the real absorption can begin far under HSE06's gap. UO₃'s begins about 1 eV under it (Wei et al., Chem. Sci. 16, 6744, 2025), and uranyl salts absorb from 2.5 eV (Skrodzki et al., Sci. Rep. 8, 11629, 2018), though our HSE06 gives UO₂F₂ a gap of 5.0 eV. r²SCAN misplaces the f levels of uranium, so the transitions from or to them are unreliable.", "A weaker band lies below the main absorption, and the onset at 1 per μm may be either's.", "A uranyl group also absorbs light from about 2.5 eV (Skrodzki et al., 2018, Sci. Rep. 8, 11629), by an excitation within the group, which a band gap leaves out."]}, "run_times": {"this_property": ["Our DFT code, r²SCAN single point (9 atoms, 60 k-points): 10 s on 4 vCPUs (Intel Xeon).", "Our DFT code, HSE06 single point with band energies (9 atoms, 60 k-points, bands at 4 k-points): 70 s on 16 vCPUs (Intel Xeon).", "Our DFT code, r²SCAN+SOC single point with band energies (9 atoms, 60 k-points, with a search for the band edges over many further k-points): 14 s on 16 vCPUs (Intel Xeon).", "Our DFT code, r²SCAN+SOC single point with independent-particle optics (9 atoms, 150 k-points, 4,050-point k-mesh for the optics, 86 empty bands): 24 min on 32 vCPUs (Intel Xeon).", "Our DFT code, r²SCAN single point with independent-particle optics (9 atoms, 150 k-points, 4,050-point k-mesh for the optics, 79 bands): 99 s on 16 vCPUs (Intel Xeon).", "Our DFT code, r²SCAN single point with independent-particle optics (9 atoms, 120 k-points, 60-point k-mesh for the optics, 79 bands, k·p interpolation between the k-points): 46 s on 4 vCPUs (Intel Xeon).", "Together these used 14 vCPU-hours."]}}